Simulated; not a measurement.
{"material": "amorphous Ga₀.₆Ta₀.₄O₁.₉ on monolayer MoSe₂", "family": "amorphous insulators on monolayer channels", "design": {"channel": "MoSe2", "host": "Ga", "guest": "Ta", "share": 0.4, "nitrogen": 0}, "what": "one cell of amorphous Ga₀.₆Ta₀.₄O₁.₉", "formula": "Ga23Ta15O72", "method": "Quenched from the melt with the learned potential PET-MAD, which also gave the vibrations, and relaxed with its cell in r²SCAN (our DFT code). The gap with vibrations is from one snapshot, so its difference from the gap at rest is noisy. A gap is at Γ. It passes over one filled level for every 20 anions, and up to as many empty ones that are spread over fewer than ten atoms. The optical permittivity is from r²SCAN in VASP.", "check_against_measurements": {"summary": "This method failed its check, against 20 barriers for holes by photoemission on MoS₂ and WS₂ of one or more layers. A change of insulator was 1.31 eV off (root mean square), where 0.5 was allowed and predicting no change gives 1.28. The values were 1.0 eV off, and the worst, one each of TiO₂ and ZnO, 2.5 eV. Three changes of channel on silica were 0.95 eV off, against 0.57. Six conduction edges by internal photoemission were from 0.4 eV too low to 1.4 eV too high. These figures are from before hydrogen was tethered to the anions in the melt. The channel's gap, which the barrier for electrons subtracts, is unchecked, as are the density, the permittivity and the bonds.", "properties": {}}, "caveats": ["By our own rule, a cell is partly crystallised if its cations' strongest Bragg peak is over half a perfect crystal's. Glassy ones have 0.15 to 0.4 of it, and some lie between.", "The hybrid's gaps of these glasses can miss those of real films by about 2 eV either way. Silica's is 9.9 eV against a measured 8.9 (Afanas'ev and Stesmans, 2000)."], "quench_ps": 14.4, "partly_crystallised": false, "density_g_cm3": 5.674, "optical_permittivity_zz": 3.346, "gap_ev": {"r2scan": 3.878, "hse06": 4.994, "dielectric_dependent_pbe0": 6.23, "dielectric_dependent_pbe0_with_vibrations": 6.151}, "cations": {"Ga": {"anions_around": 4.348, "median_bond_angstrom": 1.866}, "Ta": {"anions_around": 5.067, "median_bond_angstrom": 1.899}}, "largest_force_left_ev_angstrom": 0.043, "structure_from_learned_potential": {"lattice_angstrom": [[11.751, 0.0, 0.0], [0.0, 11.751, 0.0], [0.0, 0.0, 11.751]], "sites_fractional": [["Ga", 0.692, 0.9673, 0.7491], ["O", 0.1486, 0.4721, 0.4649], ["O", 0.1647, 0.5632, 0.7389], ["Ta", 0.0137, 0.4488, 0.381], ["O", 0.8076, 0.1536, 0.4094], ["Ta", 0.2765, 0.4687, 0.8089], ["O", 0.4649, 0.2166, 0.7437], ["O", 0.5087, 0.9628, 0.1151], ["O", 0.2592, 0.4705, 0.1111], ["O", 0.8566, 0.641, 0.0886], ["O", 0.8348, 0.3593, 0.8997], ["O", 0.429, 0.1101, 0.5202], ["O", 0.7194, 0.0344, 0.0935], ["Ta", 0.215, 0.9885, 0.8861], ["O", 0.1105, 0.7404, 0.4824], ["Ga", 0.7508, 0.8197, 0.5602], ["O", 0.3192, 0.5832, 0.9068], ["Ta", 0.595, 0.3983, 0.2037], ["O", 0.1172, 0.8615, 0.7051], ["O", 0.3678, 0.3541, 0.9268], ["Ta", 0.5756, 0.1069, 0.1159], ["O", 0.8319, 0.902, 0.4339], ["O", 0.0098, 0.5016, 0.9319], ["Ta", 0.8422, 0.4461, 0.5918], ["O", 0.0769, 0.5347, 0.257], ["Ga", 0.4329, 0.6149, 0.3171], ["O", 0.9318, 0.1138, 0.1987], ["Ga", 0.6503, 0.5569, 0.4298], ["O", 0.5497, 0.1527, 0.9693], ["Ta", 0.0093, 0.3454, 0.9027], ["O", 0.7094, 0.5265, 0.5684], ["O", 0.148, 0.1718, 0.5833], ["O", 0.481, 0.5079, 0.2184], ["Ga", 0.336, 0.3306, 0.0829], ["Ga", 0.0159, 0.1146, 0.0651], ["O", 0.4897, 0.2971, 0.1267], ["Ga", 0.6128, 0.8214, 0.3448], ["Ga", 0.4311, 0.59, 0.606], ["O", 0.9009, 0.0887, 0.9611], ["O", 0.3033, 0.6772, 0.5658], ["O", 0.1318, 0.0142, 0.0611], ["O", 0.7535, 0.1116, 0.8047], ["Ga", 0.745, 0.2671, 0.7988], ["O", 0.9053, 0.7796, 0.5963], ["O", 0.4895, 0.5701, 0.4581], ["Ta", 0.8144, 0.7067, 0.2274], ["Ga", 0.8315, 0.0379, 0.5119], ["O", 0.6476, 0.4053, 0.3539], ["O", 0.6584, 0.7348, 0.4654], ["O", 0.9424, 0.7396, 0.3125], ["Ga", 0.716, 0.4593, 0.9408], ["Ga", 0.0081, 0.2268, 0.6169], ["O", 0.7132, 0.9784, 0.5938], ["Ga", 0.2056, 0.8024, 0.5962], ["O", 0.9703, 0.2464, 0.7708], ["O", 0.6244, 0.3551, 0.8578], ["Ga", 0.968, 0.8283, 0.7319], ["O", 0.2584, 0.2208, 0.1536], ["O", 0.2958, 0.0323, 0.7498], ["O", 0.6897, 0.4552, 0.0918], ["O", 0.6924, 0.6016, 0.8828], ["Ta", 0.8354, 0.2121, 0.2691], ["Ga", 0.4942, 0.2735, 0.8862], ["O", 0.2776, 0.9317, 0.536], ["O", 0.1025, 0.6786, 0.0682], ["O", 0.519, 0.9362, 0.3912], ["O", 0.0794, 0.0534, 0.8389], ["O", 0.6941, 0.2331, 0.1916], ["Ta", 0.1731, 0.0449, 0.4908], ["Ga", 0.4135, 0.8475, 0.1704], ["O", 0.0361, 0.2673, 0.0344], ["O", 0.3249, 0.0584, 0.9784], ["O", 0.4993, 0.1353, 0.2696], ["O", 0.6959, 0.799, 0.7115], ["O", 0.2523, 0.1077, 0.372], ["Ga", 0.9291, 0.0843, 0.792], ["O", 0.7137, 0.8297, 0.226], ["Ga", 0.965, 0.7138, 0.0057], ["Ga", 0.2018, 0.6165, 0.4587], ["O", 0.3269, 0.9651, 0.2356], ["Ga", 0.9719, 0.8202, 0.4465], ["O", 0.3725, 0.4655, 0.6834], ["Ga", 0.0258, 0.5818, 0.7977], ["O", 0.9715, 0.7178, 0.8481], ["O", 0.2755, 0.6292, 0.3168], ["O", 0.3234, 0.727, 0.1125], ["O", 0.4908, 0.7614, 0.9275], ["Ta", 0.6073, 0.7215, 0.8249], ["O", 0.8993, 0.8556, 0.0449], ["O", 0.9039, 0.5337, 0.4481], ["Ta", 0.198, 0.6009, 0.1654], ["O", 0.9296, 0.0901, 0.623], ["O", 0.7765, 0.3173, 0.6552], ["O", 0.9649, 0.3416, 0.5201], ["O", 0.8737, 0.9326, 0.8043], ["Ta", 0.4155, 0.0501, 0.367], ["O", 0.2403, 0.8331, 0.9041], ["O", 0.5157, 0.6562, 0.7159], ["Ga", 0.3421, 0.728, 0.9525], ["O", 0.1578, 0.3559, 0.8354], ["O", 0.5331, 0.9813, 0.7333], ["Ga", 0.2656, 0.0714, 0.126], ["O", 0.0487, 0.9659, 0.4413], ["O", 0.9316, 0.3383, 0.2884], ["O", 0.4894, 0.7521, 0.2706], ["Ta", 0.8025, 0.9579, 0.9789], ["O", 0.7227, 0.6012, 0.2961], ["O", 0.6813, 0.8857, 0.901], ["Ta", 0.4287, 0.0808, 0.6799], ["O", 0.9195, 0.5147, 0.7062]]}, "structure_after_r2scan": {"lattice_angstrom": [[11.906, 0.059, -0.027], [0.059, 11.556, 0.052], [-0.027, 0.052, 11.636]], "sites_fractional": [["Ga", 0.6917, 0.9712, 0.7507], ["O", 0.1508, 0.4642, 0.4673], ["O", 0.1717, 0.5717, 0.7316], ["Ta", 0.0171, 0.4469, 0.3808], ["O", 0.8085, 0.1605, 0.411], ["Ta", 0.2786, 0.468, 0.8062], ["O", 0.4678, 0.2187, 0.7409], ["O", 0.5086, 0.9638, 0.1148], ["O", 0.2563, 0.4695, 0.1064], ["O", 0.8579, 0.6146, 0.0903], ["O", 0.8318, 0.3657, 0.9039], ["O", 0.4285, 0.1098, 0.5191], ["O", 0.7188, 0.0354, 0.0954], ["Ta", 0.2119, 0.9892, 0.8843], ["O", 0.1083, 0.7345, 0.4862], ["Ga", 0.7515, 0.8218, 0.5601], ["O", 0.3222, 0.5825, 0.9036], ["Ta", 0.5906, 0.3944, 0.2057], ["O", 0.1128, 0.8687, 0.7], ["O", 0.3627, 0.3496, 0.9213], ["Ta", 0.5748, 0.1085, 0.1127], ["O", 0.8334, 0.9047, 0.4332], ["O", 0.0101, 0.5145, 0.9336], ["Ta", 0.8484, 0.4457, 0.5914], ["O", 0.0818, 0.5355, 0.259], ["Ga", 0.4325, 0.6113, 0.32], ["O", 0.9308, 0.1149, 0.2011], ["Ga", 0.6568, 0.5654, 0.4294], ["O", 0.5515, 0.1469, 0.9614], ["Ta", 0.0044, 0.3528, 0.901], ["O", 0.721, 0.5347, 0.5679], ["O", 0.1488, 0.1715, 0.5846], ["O", 0.4689, 0.4965, 0.2226], ["Ga", 0.3356, 0.3302, 0.0814], ["Ga", 0.0145, 0.1123, 0.0675], ["O", 0.4899, 0.2932, 0.1148], ["Ga", 0.6153, 0.8208, 0.3382], ["Ga", 0.4339, 0.5915, 0.6063], ["O", 0.9003, 0.0772, 0.968], ["O", 0.3052, 0.6755, 0.5636], ["O", 0.1315, 0.013, 0.0627], ["O", 0.7544, 0.1163, 0.8055], ["Ga", 0.742, 0.2735, 0.8], ["O", 0.9046, 0.7786, 0.5968], ["O", 0.4959, 0.5708, 0.4604], ["Ta", 0.8212, 0.7124, 0.2161], ["Ga", 0.8323, 0.0415, 0.5131], ["O", 0.6495, 0.4113, 0.3537], ["O", 0.657, 0.7388, 0.4662], ["O", 0.9451, 0.7454, 0.3054], ["Ga", 0.7134, 0.4653, 0.9464], ["Ga", 0.0105, 0.2231, 0.6209], ["O", 0.7143, 0.984, 0.5943], ["Ga", 0.2039, 0.7977, 0.599], ["O", 0.9674, 0.2486, 0.7737], ["O", 0.6226, 0.3604, 0.8617], ["Ga", 0.9667, 0.8325, 0.7314], ["O", 0.2589, 0.2208, 0.1551], ["O", 0.2947, 0.0374, 0.7501], ["O", 0.6767, 0.4642, 0.096], ["O", 0.6901, 0.6089, 0.8862], ["Ta", 0.8336, 0.216, 0.2676], ["Ga", 0.4948, 0.2749, 0.8858], ["O", 0.2797, 0.9272, 0.5401], ["O", 0.1029, 0.6818, 0.0707], ["O", 0.5187, 0.9345, 0.3866], ["O", 0.0759, 0.0558, 0.8401], ["O", 0.6906, 0.2358, 0.1903], ["Ta", 0.1746, 0.0412, 0.4937], ["Ga", 0.4172, 0.8452, 0.1683], ["O", 0.0314, 0.2674, 0.0302], ["O", 0.3222, 0.0548, 0.9788], ["O", 0.4989, 0.1411, 0.2695], ["O", 0.695, 0.8004, 0.7113], ["O", 0.252, 0.1044, 0.3728], ["Ga", 0.9239, 0.0842, 0.7982], ["O", 0.7122, 0.8323, 0.2183], ["Ga", 0.9647, 0.6784, 0.0013], ["Ga", 0.2022, 0.6107, 0.4605], ["O", 0.3291, 0.9616, 0.2359], ["Ga", 0.9719, 0.8195, 0.4449], ["O", 0.3749, 0.4635, 0.682], ["Ga", 0.0343, 0.5856, 0.7887], ["O", 0.9741, 0.7182, 0.8457], ["O", 0.2774, 0.6284, 0.3196], ["O", 0.323, 0.7271, 0.1119], ["O", 0.4878, 0.7673, 0.9317], ["Ta", 0.6037, 0.729, 0.8267], ["O", 0.8826, 0.8308, 0.057], ["O", 0.9138, 0.538, 0.4504], ["Ta", 0.201, 0.6026, 0.1658], ["O", 0.9308, 0.0867, 0.6269], ["O", 0.7751, 0.3193, 0.6542], ["O", 0.9646, 0.3366, 0.5186], ["O", 0.8692, 0.9301, 0.8094], ["Ta", 0.4155, 0.0507, 0.3643], ["O", 0.2381, 0.8308, 0.8967], ["O", 0.5121, 0.6611, 0.7185], ["Ga", 0.3422, 0.729, 0.9508], ["O", 0.1504, 0.3653, 0.8326], ["O", 0.5335, 0.9788, 0.7339], ["Ga", 0.2643, 0.069, 0.1271], ["O", 0.0519, 0.9643, 0.4408], ["O", 0.927, 0.3436, 0.2851], ["O", 0.4946, 0.7453, 0.266], ["Ta", 0.8007, 0.9472, 0.9867], ["O", 0.7357, 0.6109, 0.2989], ["O", 0.6776, 0.8873, 0.9042], ["Ta", 0.4287, 0.0808, 0.6803], ["O", 0.9298, 0.5014, 0.7118]]}, "run_times": ["r²SCAN and HSE06 on the channel in our DFT code, 2 runs (3 to 12 atoms): 10 to 58 s each on 16 vCPUs (AMD EPYC).", "melt, quench and vibrations of the glass with PET-MAD, 6 runs (110 atoms): 1,133 to 1,298 s each on 4 vCPUs (Intel Xeon).", "r²SCAN relaxation of the glass in our DFT code, 6 runs (110 atoms): 248 to 396 s each on 16 vCPUs (AMD EPYC, Intel Xeon).", "levels of the glass in our DFT code, once with HSE06 and twice with dielectric-dependent PBE0, 6 runs (110 atoms): 344 to 570 s each on 16 vCPUs (AMD EPYC).", "melt and quench of the film with PET-MAD, 16 runs (140 atoms): 1,173 to 3,253 s each on 4 vCPUs (AMD EPYC, Intel Xeon).", "relaxation of the sheet on the film with PET-MAD and D3, 16 runs (176 atoms): 311 to 1,115 s each on 4 vCPUs (AMD EPYC, Intel Xeon).", "r²SCAN+rVV10 relaxation of the stack in our DFT code, 16 runs (176 atoms): 82 to 268 s each on 16 vCPUs (AMD EPYC, Intel Xeon)."]}